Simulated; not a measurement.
{"formula": "K2ZrO3", "space_group": "Pnma", "property": "relaxed structure and formation energy", "method": {"name": "r²SCAN", "program": "dft", "known_error": "On oxides and halides in our tests, it missed measured formation enthalpies by 0.07 eV per atom and volumes by 1% on average. Its competing phases and elements may have used any of our builds. Put on one zero, their energies agreed within 0.13 meV per atom in nine of ten, but about one magnetic run in fifty ended in another state."}, "notes": ["A learned potential took the relaxation's first steps, and DFT finished it. No distortion of lower symmetry was looked for, except any that an order of spins or orbitals brings, so the crystal may be unstable against one.", "The hull is built from a list of measured and predicted phases of these elements, in the same method. Most of those were relaxed by a learned potential and then loosely by DFT, which in a few left the potential's cell as it was.", "In our tests the cohesive energies of 22 transition metals missed by 0.4 eV per atom on average, and a compound carries its elements' errors in proportion.", "A label such as O1 counts that element's sites, in the structure's order.", "The formation energy is relative to bcc K, ω-Zr (lower in r²SCAN than its usual form) and O₂ molecules.", "The gap in r²SCAN is typically 20 to 30% too narrow, by our tests."], "values": {"formation_energy_eV_per_atom": -2.689, "energy_above_hull_meV_per_atom": 0, "cohesive_energy_eV_per_atom": 5.34, "band_gap_eV": 4.38, "gap_is_direct": true, "least_direct_gap_eV": 4.38, "density_g_per_cm3": 3.38, "volume_Å3_per_atom": 17.81, "magnetic_order": "none", "dimensions_of_bonding": 3, "is_polar": false, "nearest_neighbours_Å": {"Zr–O": 1.91, "K–O": 2.66}, "neighbours": {"K": "6 O at 2.66 to 2.99 Å", "Zr": "5 O (1 at 1.91, 2 at 2.09 and 2 at 2.11 Å) [ZrO₅ square pyramid]", "O1": "1 Zr at 1.91 Å and 4 K (2 at 2.66 and 2 at 2.87 Å)", "O2": "2 Zr at 2.09 and 2.11 Å (100° apart) and 4 K at 2.74 to 2.99 Å"}, "shortest_distances_of_other_pairs_Å": {"Zr–Zr": 3.2, "K–K": 3.43, "K–Zr": 3.52}, "lowest_mixture_of_other_formulas": [{"formula": "K4ZrO4", "space_group": "P-1", "share_of_atoms": 0.562, "formation_energy_eV_per_atom": -2.25, "structure_is_from": "the Materials Project"}, {"formula": "K4Zr5O12", "space_group": "P-3m1", "share_of_atoms": 0.438, "formation_energy_eV_per_atom": -3.19, "structure_is_from": "the Materials Project"}], "energy_above_that_mixture_meV_per_atom": -27}, "measured": ["Measured at an unlisted temperature: a = 5.930 Å, b = 10.480 Å and c = 7.030 Å (Gatehouse and Lloyd, Journal of Solid State Chemistry 2, 410, 1970; COD 1527399). The relaxed volume is 2.2% smaller. In the measured cell, the relaxed fractional coordinates put every atom within 0.10 Å of its measured place.", "Measured: density 3.3 g/cm³ (single crystal, X-ray density, X-ray diffraction).", "Measured: volume 18.20 Å³/atom (diffraction)."], "structure": {"cell": {"a": 5.882, "b": 10.449, "c": 6.955}, "sites": [["K", "8d", 0.2337, 0.0857, 0.1135], ["Zr", "4c", 0.2774, 0.25, 0.6585], ["O", "4c", 0.3419, 0.25, 0.3899], ["O", "8d", 0.0149, 0.1214, 0.7293]], "relaxed_in": "r²SCAN", "before_relaxation": {"source": "a measured one from the Crystallography Open Database", "space_group": "Pnma", "cell": {"a": 5.93, "b": 10.48, "c": 7.03}, "sites": [["K", "8d", 0.236, 0.0857, 0.1143], ["Zr", "4c", 0.273, 0.25, 0.6598], ["O", "4c", 0.325, 0.25, 0.39], ["O", "8d", 0.015, 0.121, 0.734]]}}, "notes_on_the_results": {"notes": ["Through its 5 O, Zr shares edges with 2 Zr. That count leaves out K.", "Another structure of this formula, one built by analogy with a form of K₂PbO₃, in space group P6_3/mcm, lies 5 meV per atom below the crystal, which counts as a tie, and its volume is about 14% smaller.", "The relaxed crystal is itself among the listed phases, one from the Materials Project, and the Materials Project or the COD lists a sample in its space group.", "No moments survive from a start with parallel spins.", "The band gap is direct, at Γ."]}, "run_times": {"relaxation_and_ground_state": ["The learned potential PET-MAD, first guess at the structure, which DFT may not use (24 atoms): 13 s on 4 vCPUs (AMD EPYC).", "r²SCAN single point (24 atoms, 24 k-points, spin-polarised): 27 s on 4 vCPUs (AMD EPYC).", "r²SCAN single point (24 atoms, 90 k-points): 16 s on 16 vCPUs (AMD EPYC).", "r²SCAN relaxation (24 atoms, 24 k-points, 4 steps): 9 s on 16 vCPUs (AMD EPYC).", "r²SCAN single point with band energies (24 atoms, 24 k-points, bands at 57 k-points): 15 s on 16 vCPUs (AMD EPYC).", "r²SCAN single point with band energies (24 atoms, 24 k-points, bands at 4 k-points): 18 s on 4 vCPUs (AMD EPYC).", "Together these used 15 vCPU-minutes."]}}